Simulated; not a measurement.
{"formula": "GaNb4S8", "space_group": "F-43m", "property": "relaxed structure and ground state", "method": {"name": "revPBE", "program": "dft", "in_general": "The crystal is relaxed with density functional theory in a plane-wave PAW code, using revPBE, a GGA functional, with spin. DFT starts from a learned potential's guess (PET-MAD or PET-OMat) where that lies near the starting structure, and from the starting structure too where the guess goes far. A few collinear magnetic orders are tried wherever a moment survives, and the relaxation keeps the starting symmetry unless such an order lowers it. All this is at 0 K, for perfectly ordered crystals, without zero-point energy, spin–orbit coupling, a Hubbard U or long-range dispersion forces."}, "structure": {"cell": {"a": 10.142}, "sites": [["Ga", "4a", 0, 0, 0], ["Nb", "16e", 0.395, 0.395, 0.395], ["S", "16e", 0.1335, 0.1335, 0.1335], ["S", "16e", 0.6309, 0.6309, 0.6309]], "relaxed_in": "revPBE", "starting_structure": "a measured one from the Crystallography Open Database", "before_relaxation": {"space_group": "F-43m", "cell": {"a": 9.985}, "sites": [["Ga", "4a", 0, 0, 0], ["Nb", "16e", 0.3946, 0.3946, 0.3946], ["S", "16e", 0.1329, 0.1329, 0.1329], ["S", "16e", 0.6328, 0.6328, 0.6328]]}}, "values": {"volume_Å3_per_atom": 20.06, "density_g_per_cm3": 4.44, "formation_energy_eV_per_atom": -0.96, "band_gap_eV": 0.0, "magnetic_order": "none"}, "measured": ["Measured at 293 K: a = 9.985 Å (Pocha et al., Journal of the American Chemical Society, 2005; COD 4100183). The relaxed volume is 4.8% larger. In the measured cell, the relaxed fractional coordinates put every atom within 0.04 Å of its measured place."], "notes_on_the_results": {"notes": ["Relaxed GaNb₄S₈: space group F-43m, 13 atoms in the primitive cell, 20.06 Å³ per atom, 4.44 g/cm³", "Neighbours: Ga has 4 S at 2.35 Å [GaS₄ tetrahedron]. Nb has 6 S (3 at 2.42 and 3 at 2.68 Å) and 3 Nb at 3.01 Å [NbS₆ octahedron, uneven bonds, angles 77 to 102°]. S1 has 1 Ga at 2.35 Å and 3 Nb at 2.68 Å. S2 has 3 Nb at 2.42 Å.", "Formation energy: −0.960 eV per atom, from α-Ga (space group Cmce), bcc Nb (space group Im-3m) and orthorhombic S₈ (space group Fddd).", "Magnetism: no moments. No lower state came from starting with parallel or opposed spins.", "Band gap (revPBE): none, so it is a metal. The density of states at the Fermi level, averaged over about 0.1 eV, is 0.55 per eV per atom."]}, "run_times": {"this_calculation": ["revPBE single point, 10 runs: from 6 s (13 atoms, 5×5×5 k-mesh, light settings) to 71 s (26 atoms, 64 k-points, spin-polarised, light settings) on 4 vCPUs (Intel Xeon), summing to 3.9 min.", "revPBE single point (26 atoms, 64 k-points, spin-polarised, light settings): 10 s on 16 vCPUs (AMD EPYC).", "revPBE relaxation (13 atoms, 6×6×6 k-mesh, 5 steps): 18 s on 4 vCPUs (Intel Xeon).", "revPBE single point with band energies (13 atoms, 6×6×6 k-mesh, bands at 47 k-points): 22 s on 4 vCPUs (Intel Xeon).", "Together these used 21 vCPU-minutes."]}}